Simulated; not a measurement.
{"formula": "K2PO4", "space_group": "P2_1/c", "property": "refractive index and optical absorption", "method": {"name": "r²SCAN by independent particles, moved to HSE06's gap, without excitons, local fields, phonons or spin–orbit coupling", "program": "dft", "known_error": "In our tests on 54 crystals with direct gaps over 1.2 eV, it missed the refractive index measured below the gap by 3% on average, while Abbe numbers were about a quarter too high, and absorption near the edge was often only half the measured."}, "notes": ["Coordinates of k are in the reciprocal axes of the conventional cell.", "The remaining notes are on the crystal's structure and ground state.", "The gap in r²SCAN is typically 20 to 30% too narrow, by our tests."], "caution": "Some of these results are doubtful; see the notes after them.", "values": {"refractive_index_at_long_wavelengths": 1.55, "electronic_permittivity": 2.4, "refractive_index_at_589_nm": 1.56, "refractive_index_at_589_nm_by_polarisation": {"at 5° from c": 1.53, "along b": 1.55, "nearly perpendicular to the bc plane": 1.6}, "birefringence_at_long_wavelengths": 0.066, "birefringence_at_589_nm": 0.072, "abbe_number": 68, "onset_of_direct_absorption_at_1_per_μm_eV": 6.0, "onset_above_band_gap_eV": 0.14, "onset_of_direct_absorption_at_10_per_μm_eV": 6.83, "direct_absorption_at_589_nm_per_μm": 0, "efficiency_of_an_ideal_solar_cell_0.5_μm_thick_by_direct_absorption_percent": 0.0}, "structure": {"cell": {"a": 5.886, "b": 10.195, "c": 7.349, "beta": 99.56}, "sites": [["K", "4e", 0.2379, 0.23, 0.4734], ["K", "4e", 0.2519, 0.5841, 0.3285], ["P", "4e", 0.277, 0.5756, 0.7796], ["O", "4e", 0.0688, 0.651, 0.8177], ["O", "4e", 0.2248, 0.0536, 0.1793], ["O", "4e", 0.3913, 0.5378, 0.9995], ["O", "4e", 0.4568, 0.6557, 0.7042]], "relaxed_in": "r²SCAN", "starting_structure": "a calculated one from the Materials Project"}, "ground_state": {"method": "r²SCAN", "program": "dft", "energy_above_hull_meV_per_atom": 36, "magnetic_order": "none"}, "notes_on_the_results": {"notes": ["Every transition is moved up by 1.59 eV, which makes the least direct gap 5.94 eV, as in HSE06. The band gap in HSE06 is 5.86 eV, and without phonons nothing is absorbed between the two.", "The transition across r²SCAN's least direct gap, at the zone-boundary point k = (0.5, 0, 0), is forbidden or nearly so: its Kane energy 2|p|²/m is under 0.01 eV. The first transition at that point whose mean Kane energy is 1 eV or more lies 0.93 eV higher.", "Some polarisation reaches 1 per μm at 5.97 eV, but from 6.41 to 6.63 eV none does, and only at 7.00 eV do they all. The first polarisation lies along b and the last at 23° from c, 90° apart. In between, the strongest absorption falls back to 0.00 per μm, at 6.52 eV.", "Up to 13 eV, the mean ε₂, smoothed, has peaks of 2.5 at 6.9 eV, 0.79 at 7.9 eV, 1.8 at 9.4 eV and 2.9 at 11.7 eV.", "A weaker band lies below the main absorption, and the onset at 1 per μm may be either's.", "The onsets share the error of HSE06's gap. In our tests on crystals other than halides to which it gave 4 to 6 eV, HSE06 missed 14 measured band gaps by 0.4 eV on average, nearly always too narrow, and 28 edges of absorption by as much, either way."]}, "run_times": {"this_property": ["HSE06 single point with band energies (28 atoms, 12 k-points, bands at 7 k-points): 40 s on 16 vCPUs (AMD EPYC).", "r²SCAN single point with independent-particle optics (28 atoms, 40 k-points, 90 empty bands): 13 min on 4 vCPUs (AMD EPYC).", "r²SCAN single point with independent-particle optics (28 atoms, 40 k-points, 1 k-point for the optics, 51 empty bands): 9 s on 16 vCPUs (AMD EPYC).", "Together these used 64 vCPU-minutes."]}}